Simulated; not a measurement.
{"formula": "Pd13Pt3", "space_group": "Amm2", "property": "magnetic ground state among collinear orders", "method": {"name": "r²SCAN", "program": "dft", "known_error": "On metals with no moment on V to Ni or in an f shell in our tests, it told rightly whether a magnet has a net moment or is an antiferromagnet in 4 of 7, gave moments to 7 of 18 that have no magnetic order, and made weak magnets' moments several times too large. Its competing phases and elements may have used any of our builds. Put on one zero, their energies agreed within 0.13 meV per atom in nine of ten, but about one magnetic run in fifty ended in another state."}, "notes": ["The moments are spins alone, and a site's is that within a sphere whose radius is about 0.4 of its atom's shortest bond.", "A label such as Pd1 counts that element's sites, in the structure's order.", "The values with spin–orbit coupling rest on a further run, with no atom moved and the spins started along c. All the others leave it out.", "The magnetic orders were compared without spin–orbit coupling, which is strong on Pt, and can change which is lowest."], "caution": "Some of these results are doubtful; see the notes after them.", "structure": {"cell": {"a": 7.83, "b": 7.84, "c": 7.83}, "sites": [["Pd", "2a", 0, 0, 0.0005], ["Pd", "2a", 0, 0, 0.4989], ["Pd", "2b", 0.5, 0, 0.0003], ["Pd", "4c", 0.25, 0, 0.7488], ["Pd", "4d", 0, 0.2494, 0.2496], ["Pd", "4e", 0.5, 0.2496, 0.7491], ["Pd", "8f", 0.2502, 0.2498, 0.9996], ["Pt", "2b", 0.5, 0, 0.4978], ["Pt", "4c", 0.2503, 0, 0.2502]], "relaxed_in": "r²SCAN", "starting_structure": "a calculated one from the Alexandria database"}, "values": {"magnetic_order": "ferromagnetic", "kind_of_order_is_decided_in_this_method": true, "net_moment_μB_per_formula_unit": 6.66, "magnetisation_T": 0.32, "site_moments_μB": {"Pd1": 0.38, "Pd2": 0.42, "Pd3": 0.43, "Pd4": 0.39, "Pd5": 0.43, "Pd6": 0.42, "Pd7": 0.42, "Pt1": 0.51, "Pt2": 0.52}, "spin_polarisation_at_fermi_level_percent": -50, "with_spin_orbit": {"sizes_of_spin_moments_μB": {"Pd": 0.33, "Pt": 0.38}, "net_spin_moment_μB_per_formula_unit": 5.22}, "without_it_on_the_same_k_points": {"sizes_of_spin_moments_μB": {"Pd": 0.43, "Pt": 0.52}, "net_spin_moment_μB_per_formula_unit": 6.87}, "list_of_orders": [{"order": "parallel spins", "energy_meV_per_magnetic_atom": 0}, {"order": "no moments", "energy_meV_per_magnetic_atom": 9.0}]}, "ground_state": {"method": "r²SCAN", "program": "dft", "energy_above_hull_meV_per_atom": 4}, "notes_on_the_results": {"notes": ["By their coarse meshes of k-points, the list's energies can be several meV off.", "The polarisation is averaged over about 0.1 eV, and is negative since it favours the minority spin.", "DFT often gives a metal weak moments that the real one lacks, so this one's may not be real.", "This is the lowest state found from 13 collinear starts. The list's distances and energies, per Pd or Pt atom, are from rougher runs with fewer k-points, on the structure relaxed from parallel spins. With the two compared states relaxed and with the full k-points, the best other state lies 8.7 meV per Pd or Pt atom higher."]}}